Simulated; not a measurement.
{"material": "amorphous SiO₂/largely crystalline HfO₂ with an oxide layer of 50% Ca and 50% La, at 3.6×10¹⁴ cations/cm²", "family": "thinner and thicker dipole layers between amorphous silica and largely crystalline hafnia", "design": {"dopant": "Ca", "codopant": "La", "share": 50, "cations": 4}, "added_cations_1e14_per_cm2": {"Ca": 1.81, "La": 1.81}, "method": "Learned potentials made this structure. NEP89 quenched the two films, and PET-MAD relaxed them, and then, with every mass set to 25 u, melted the middle of the stack at 5000 K, held it at 3200 K for 4.5 ps, cooled it to 1400 K in 9 ps and then to 100 K, and relaxed it. r²SCAN at 500 eV (PAW, Γ point, dipole correction) then relaxed it for up to 12 steps, towards 0.12 eV/Å. Atoms tagged 0 stayed where the potentials put them, and those tagged 2 moved as one body. The undoped stacks' and crystalline oxides' values were calculated beforehand in the DFT code, with the same PAW files. A threshold shift is the vacuum step of a blank, which is the same stack with a layer of HfO₂, less this stack's. The blank's layer has as many cations as this one. What HSE06 adds to the blank is taken from a blank with eight. No cell was tested for whether bonds still join the silica to the hafnia.", "check_against_measurements": "At this dose the method failed its check. With La, Al and Y, mean shifts from the blank were 0.165 V off, where predicting no shift gives 0.166, though the three came out in the measured order. From the stack with no layer, which wasn't the check's zero, they were 0.05 V off. The measured values were interpolated or scaled from other doses, and the other elements and quantities are unchecked at this one. No measured shift was compared for Ca. Measured with La alone, in other stacks: −55 mV for each 10¹⁴/cm² (Suarez-Segovia et al., IEEE Electron Device Letters), and −0.35 V from a cap of unknown dose (Sato et al., VLSI Symposium 2008).", "limits": "There is no silicon channel, gate metal or fixed charge, and the layer was put at the interface by hand. The potentials have no explicit long-range electrostatics. PET-MAD's energies favour large dipoles more than r²SCAN's do, so it probably exaggerates differences between layers. The slab's free faces can set its gap. The melt's height is fixed by an assumed volume for each oxide, which the added thickness mostly repeats.", "note": "This is one small glass. Its step scatters from glass to glass by 0.6 to 1.2 V, depending on the layer, so only the mean of many is a prediction. A state's shares are as the DFT code divides it among the atoms, and another division would give other shares.", "zero_of_the_shifts": "The blank only adds HfO₂ to HfO₂, which should shift nothing, yet its vacuum step lies 0.21 ± 0.05 V from that of the stack with no layer, for an unknown cause. So the zero of these shifts is unsure by about that much, and those from the blank were mostly more negative than the measured ones.", "threshold_shift_of_all_cells_V": {"mean": -0.35, "standard_error": 0.078, "cells": 127, "mean_from_the_stack_with_no_layer": -0.136}, "r2SCAN": {"vacuum_step_hafnia_less_silica_eV": -1.333, "slab_gap_eV": 3.738, "highest_filled_state_shares": {"O": 0.93, "Si": 0.04, "Hf": 0.0, "La": 0.0, "Ca": 0.03}, "lowest_empty_state_shares": {"O": 0.4, "Si": 0.0, "Hf": 0.6, "La": 0.01, "Ca": 0.0}, "threshold_shift_V": 0.061, "largest_force_left_eV_per_angstrom": 0.111, "dopants": {"Ca": {"effective_coordination_number": 3.24, "oxygen_bond_angstrom": 2.235, "share_of_its_oxygens_on_Si": 0.86, "share_of_its_oxygens_on_Hf": 0.29}, "La": {"effective_coordination_number": 6.41, "oxygen_bond_angstrom": 2.492, "share_of_its_oxygens_on_Si": 0.46, "share_of_its_oxygens_on_Hf": 0.77}}, "Si_O_Si_bridges": 42, "oxygens_on_one_Si": 12, "O_O_bonds": 0}, "structure_from_the_learned_potentials": {"cell_angstrom": [10.5, 10.5, 28.0], "elements": "O Si O O O Si Si Si Si O O Si O O O O Si O O O O O O Si O Si O O O O O Si O O O O Si O O Si O O Si O Si Si O O O Si Si Si Si O Si Si O Si O O O Si Si O O O O O O O O O O Hf O O O Hf Hf Hf O O O Hf O O O O Hf Hf Hf Hf O Hf Hf O O O O O Hf Hf O O O Hf Hf Hf O O O O O O O Hf O O O O O O O Hf O O Hf Hf Hf O O Hf O O O O Hf O O O O O O Hf O La O Ca La O O O Ca", "tags": "100111011111110000011000110101110111101010111000010100011101000001110001222211122121211111112122112221212221222211121112211212122111221122112212111111111", "positions_angstrom": [[3.613, 1.12, 12.754], [4.524, 10.298, 5.918], [1.972, 4.996, 6.464], [3.504, 0.17, 9.956], [10.477, 5.709, 12.995], [8.982, 0.007, 13.211], [3.104, 3.962, 7.034], [6.906, 9.512, 15.453], [5.597, 8.948, 11.157], [0.817, 8.324, 10.48], [2.343, 2.134, 14.93], [3.253, 0.053, 11.575], [1.685, 3.324, 10.239], [6.883, 2.297, 10.33], [4.598, 0.019, 7.556], [3.506, 0.895, 5.254], [0.924, 6.164, 6.929], [7.426, 4.479, 6.311], [9.435, 8.549, 8.628], [2.787, 6.049, 13.761], [6.554, 10.251, 11.337], [1.912, 10.171, 6.859], [0.801, 6.593, 8.498], [9.848, 1.529, 6.262], [9.541, 9.453, 12.08], [9.317, 5.52, 11.855], [3.828, 8.836, 5.693], [8.366, 1.243, 12.292], [4.62, 3.964, 6.367], [4.988, 2.351, 14.743], [3.285, 5.34, 11.108], [10.341, 7.443, 9.507], [3.237, 8.404, 8.212], [8.752, 2.698, 15.094], [6.323, 4.881, 10.935], [5.18, 5.704, 13.095], [3.622, 2.315, 13.901], [7.57, 10.186, 7.511], [9.345, 3.958, 11.522], [2.565, 8.672, 6.738], [1.637, 10.411, 11.752], [9.697, 3.078, 6.668], [7.548, 0.946, 10.896], [6.23, 7.564, 11.618], [6.429, 6.017, 12.048], [2.15, 1.126, 6.137], [9.974, 0.565, 7.575], [9.91, 5.659, 6.545], [6.497, 2.114, 6.898], [3.073, 4.044, 10.042], [7.138, 0.727, 6.327], [0.62, 9.144, 11.845], [8.919, 4.444, 7.016], [8.658, 4.427, 8.635], [4.135, 9.626, 8.84], [5.959, 3.622, 9.993], [5.354, 8.863, 9.563], [3.625, 5.199, 12.68], [6.092, 4.233, 8.513], [4.186, 9.245, 11.944], [2.488, 2.455, 7.033], [8.942, 10.105, 8.393], [6.124, 3.7, 6.97], [1.508, 7.546, 6.255], [8.492, 1.073, 5.482], [9.512, 6.518, 10.554], [8.659, 0.445, 9.787], [7.921, 5.94, 12.641], [3.309, 4.565, 8.499], [6.03, 0.002, 5.382], [0.724, 1.404, 5.405], [4.44, 3.143, 10.312], [3.639, 2.727, 20.928], [5.389, 3.843, 21.209], [0.142, 5.254, 20.727], [5.382, 5.214, 22.678], [3.836, 2.111, 17.312], [7.114, 10.276, 18.514], [3.797, 0.453, 18.649], [7.142, 1.26, 22.318], [7.14, 0.004, 20.737], [0.432, 1.551, 16.782], [1.888, 10.464, 22.69], [9.162, 2.727, 16.907], [7.136, 7.978, 20.919], [5.761, 1.295, 18.506], [1.865, 9.47, 19.191], [7.645, 8.892, 16.808], [0.939, 6.854, 14.31], [2.179, 8.272, 17.619], [0.009, 5.209, 18.633], [5.704, 2.189, 16.601], [3.627, 5.254, 20.727], [1.991, 2.912, 17.159], [8.892, 3.842, 21.212], [8.886, 5.217, 22.679], [0.336, 9.45, 17.053], [5.358, 4.034, 19.159], [8.894, 10.465, 22.689], [5.389, 10.465, 22.692], [5.386, 9.095, 21.219], [3.834, 5.184, 18.487], [3.636, 0.003, 20.735], [7.166, 3.47, 17.125], [0.141, 2.727, 20.93], [3.632, 6.505, 22.313], [1.89, 3.845, 21.215], [0.2, 0.313, 18.576], [0.141, 0.005, 20.731], [0.135, 7.979, 20.922], [5.393, 2.407, 22.738], [1.882, 7.658, 22.742], [8.95, 3.908, 19.049], [8.657, 6.257, 18.132], [1.903, 1.507, 18.776], [3.64, 1.258, 22.318], [9.934, 7.264, 15.52], [6.525, 0.409, 16.235], [0.632, 7.02, 18.135], [1.892, 2.407, 22.746], [5.387, 7.655, 22.74], [5.719, 8.557, 15.02], [10.265, 0.634, 13.928], [7.134, 6.508, 22.308], [5.697, 5.838, 17.399], [7.132, 5.253, 20.723], [7.082, 4.957, 18.505], [8.887, 9.095, 21.215], [0.141, 1.256, 22.319], [3.427, 3.659, 13.059], [3.6, 7.082, 18.118], [9.386, 7.938, 17.289], [7.143, 2.728, 20.925], [8.882, 7.657, 22.739], [2.263, 7.819, 15.637], [0.196, 4.137, 16.932], [1.885, 9.095, 21.216], [3.635, 7.978, 20.928], [3.175, 4.604, 16.707], [3.224, 9.962, 17.011], [1.886, 5.215, 22.689], [8.89, 2.408, 22.745], [8.962, 9.212, 19.059], [0.135, 6.509, 22.312], [7.928, 9.823, 14.221], [4.503, 6.733, 15.535], [8.782, 1.12, 18.183], [10.068, 3.101, 9.609], [1.548, 10.382, 15.123], [5.366, 9.392, 19.08], [1.904, 4.238, 18.975], [1.106, 8.495, 13.254], [10.015, 2.911, 13.385]]}, "structure_after_r2SCAN": {"cell_angstrom": [10.5, 10.5, 28.0], "elements": "O Si O O O Si Si Si Si O O Si O O O O Si O O O O O O Si O Si O O O O O Si O O O O Si O O Si O O Si O Si Si O O O Si Si Si Si O Si Si O Si O O O Si Si O O O O O O O O O O Hf O O O Hf Hf Hf O O O Hf O O O O Hf Hf Hf Hf O Hf Hf O O O O O Hf Hf O O O Hf Hf Hf O O O O O O O Hf O O O O O O O Hf O O Hf Hf Hf O O Hf O O O O Hf O O O O O O Hf O La O Ca La O O O Ca", "tags": "100111011111110000011000110101110111101010111000010100011101000001110001222211122121211111112122112221212221222211121112211212122111221122112212111111111", "positions_angstrom": [[3.843, 1.036, 12.775], [4.524, 10.298, 5.918], [1.972, 4.996, 6.464], [3.569, 0.18, 9.962], [10.643, 5.635, 12.944], [9.2, 0.07, 13.132], [3.104, 3.962, 7.034], [7.189, 9.504, 15.358], [5.718, 8.928, 11.085], [0.934, 8.398, 10.362], [2.693, 2.178, 14.867], [3.416, 0.018, 11.579], [1.746, 3.336, 10.289], [6.938, 2.282, 10.319], [4.598, 0.019, 7.556], [3.506, 0.895, 5.254], [0.924, 6.164, 6.929], [7.426, 4.479, 6.311], [9.435, 8.549, 8.628], [2.945, 5.882, 13.755], [6.636, 10.248, 11.32], [1.912, 10.171, 6.859], [0.801, 6.593, 8.498], [9.848, 1.529, 6.262], [9.711, 9.526, 11.975], [9.448, 5.519, 11.833], [3.828, 8.836, 5.693], [8.486, 1.271, 12.253], [4.62, 3.964, 6.367], [5.356, 2.344, 14.63], [3.396, 5.345, 11.08], [10.389, 7.489, 9.494], [3.237, 8.404, 8.212], [9.117, 2.742, 14.936], [6.441, 4.847, 10.916], [5.335, 5.767, 13.021], [3.967, 2.303, 13.84], [7.57, 10.186, 7.511], [9.449, 3.975, 11.443], [2.565, 8.672, 6.738], [1.813, 10.403, 11.799], [9.697, 3.078, 6.668], [7.625, 0.951, 10.897], [6.411, 7.551, 11.48], [6.593, 6.025, 11.974], [2.15, 1.126, 6.137], [9.974, 0.565, 7.575], [9.91, 5.659, 6.545], [6.497, 2.114, 6.898], [3.137, 4.04, 10.044], [7.138, 0.727, 6.327], [0.767, 9.154, 11.764], [8.919, 4.444, 7.016], [8.658, 4.427, 8.635], [4.135, 9.626, 8.84], [6.023, 3.603, 9.983], [5.401, 8.878, 9.506], [3.818, 5.158, 12.623], [6.092, 4.233, 8.513], [4.308, 9.171, 11.897], [2.488, 2.455, 7.033], [8.942, 10.105, 8.393], [6.124, 3.7, 6.97], [1.508, 7.546, 6.255], [8.492, 1.073, 5.482], [9.614, 6.581, 10.585], [8.707, 0.453, 9.77], [8.059, 5.94, 12.622], [3.309, 4.565, 8.499], [6.03, 0.002, 5.382], [0.724, 1.404, 5.405], [4.498, 3.128, 10.283], [4.048, 2.733, 20.737], [5.798, 3.85, 21.018], [0.551, 5.26, 20.536], [5.791, 5.22, 22.487], [4.225, 2.116, 17.186], [7.488, 10.297, 18.347], [4.162, 0.444, 18.46], [7.551, 1.266, 22.128], [7.549, 0.01, 20.546], [0.808, 1.557, 16.626], [2.297, 10.47, 22.5], [9.563, 2.751, 16.736], [7.545, 7.984, 20.728], [6.145, 1.315, 18.378], [2.277, 9.481, 18.995], [7.968, 8.875, 16.681], [1.156, 6.802, 14.216], [2.517, 8.297, 17.404], [0.412, 5.219, 18.45], [6.087, 2.218, 16.495], [4.036, 5.26, 20.536], [2.389, 2.908, 16.997], [9.302, 3.848, 21.021], [9.295, 5.223, 22.488], [0.688, 9.457, 16.865], [5.759, 4.04, 18.967], [9.303, 10.471, 22.498], [5.798, 10.471, 22.501], [5.796, 9.101, 21.028], [4.238, 5.212, 18.319], [4.045, 0.009, 20.544], [7.567, 3.498, 16.953], [0.55, 2.733, 20.739], [4.042, 6.512, 22.122], [2.299, 3.851, 21.024], [0.576, 0.33, 18.39], [0.55, 0.011, 20.54], [0.544, 7.985, 20.732], [5.802, 2.413, 22.547], [2.291, 7.664, 22.551], [9.359, 3.911, 18.852], [9.049, 6.281, 18.042], [2.279, 1.517, 18.615], [4.05, 1.264, 22.128], [10.178, 7.211, 15.42], [6.848, 0.412, 16.131], [1.006, 7.032, 17.949], [2.301, 2.413, 22.555], [5.796, 7.661, 22.55], [5.98, 8.588, 14.912], [10.517, 0.675, 13.804], [7.543, 6.514, 22.117], [6.085, 5.879, 17.253], [7.541, 5.259, 20.532], [7.478, 4.975, 18.323], [9.296, 9.101, 21.024], [0.55, 1.262, 22.128], [3.782, 3.587, 12.915], [3.949, 7.087, 17.838], [9.724, 7.952, 17.177], [7.552, 2.734, 20.734], [9.292, 7.663, 22.548], [2.548, 7.867, 15.418], [0.607, 4.161, 16.744], [2.294, 9.101, 21.025], [4.044, 7.984, 20.737], [3.622, 4.586, 16.542], [3.547, 10.005, 16.796], [2.295, 5.221, 22.498], [9.3, 2.414, 22.554], [9.363, 9.241, 18.888], [0.544, 6.515, 22.121], [8.214, 9.811, 14.142], [4.798, 6.716, 15.404], [9.156, 1.129, 17.996], [10.141, 3.125, 9.548], [1.873, 10.388, 14.92], [5.751, 9.386, 18.886], [2.314, 4.259, 18.795], [1.231, 8.392, 13.108], [10.365, 2.974, 13.227]]}, "run_times": ["melt and quench of 2 cells with the learned potential PET-MAD, 64 runs (153 atoms): 2,078 to 5,791 s each on 4 vCPUs (AMD EPYC, Intel Xeon).", "r²SCAN relaxation, 127 runs (153 atoms): 92 to 796 s each on 16 vCPUs (AMD EPYC, Intel Xeon).", "HSE06 single point, 4 runs (153 atoms): 467 to 1,190 s each on 16 vCPUs (AMD EPYC, Intel Xeon)."]}